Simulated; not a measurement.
{"formula": "TiV2Te6", "space_group": "P-1", "property": "relaxed structure and formation energy", "method": {"name": "r²SCAN+rVV10", "program": "dft", "known_error": "On layered crystals in our tests, it missed measured formation enthalpies by 0.08 eV per atom and volumes by 1.9% on average. Its competing phases and elements may have used any of our builds. Put on one zero, their energies agreed within 0.13 meV per atom in nine of ten, but about one magnetic run in fifty ended in another state."}, "notes": ["A learned potential took the relaxation's first steps, and DFT finished it. No distortion of lower symmetry was looked for, except any that an order of spins or orbitals brings, so the crystal may be unstable against one.", "The values with spin–orbit coupling rest on a further run, with no atom moved and the spins started along c. All the others leave it out.", "The hull is built from a list of measured and predicted phases of these elements, in the same method. Most of those were relaxed by a learned potential and then loosely by DFT, which in a few left the potential's cell as it was.", "In our tests the cohesive energies of 22 transition metals missed by 0.4 eV per atom on average, and a compound carries its elements' errors in proportion.", "The states at the Fermi level are averaged over about 0.1 eV.", "A label such as V1 counts that element's sites, in the structure's order.", "The formation energy is relative to ω-Ti (lower in r²SCAN+rVV10 than its usual form), bcc V and trigonal Te.", "r²SCAN+rVV10 can give a metal moments that are too large, or that the real one lacks, and can choose the wrong order."], "values": {"formation_energy_eV_per_atom": -0.572, "energy_above_hull_meV_per_atom": 69, "cohesive_energy_eV_per_atom": 3.88, "band_gap_eV": 0.0, "states_at_fermi_level_per_eV_per_atom": 0.32, "unenhanced_sommerfeld_coefficient_mJ_per_K2_per_mol_of_atoms": 0.75, "density_g_per_cm3": 6.23, "volume_Å3_per_atom": 27.09, "magnetic_order": "ferromagnetic", "kind_of_order_is_decided_in_this_method": true, "net_moment_μB_per_formula_unit": 2.83, "formation_energy_with_spin_orbit_eV_per_atom": -0.57, "band_gap_with_spin_orbit_eV": 0.0, "states_at_fermi_level_with_spin_orbit_per_eV_per_atom": 0.35, "dimensions_of_bonding": 2, "is_polar": false, "nearest_neighbours_Å": {"V–Te": 2.64, "Ti–Te": 2.73}, "neighbours": {"Ti": "6 Te at 2.73 to 2.77 Å [TiTe₆ octahedron, angles 84 to 96°]", "V1 and V2": "6 Te at 2.64 to 2.82 Å [VTe₆ octahedron, angles 80 to 102°]", "Te1 and Te5": "1 Ti at 2.73 to 2.77 Å and 2 V at 2.70 to 2.77 Å", "Te2": "3 V (1 at 2.64, 1 at 2.75 and 1 at 2.76 Å)", "Te3 and Te4": "2 Ti at 2.74 to 2.75 Å and 1 V at 2.80 to 2.82 Å", "Te6": "3 V (1 at 2.68 and 2 at 2.69 Å)"}, "shortest_distances_of_other_pairs_Å": {"V–V": 3.37, "Ti–Ti": 3.68, "Ti–V": 3.74}, "lowest_mixture_of_other_formulas": [{"formula": "VTe2", "space_group": "Pa-3", "share_of_atoms": 0.667, "formation_energy_eV_per_atom": -0.547, "structure_is_by_analogy": true}, {"formula": "TiTe2", "space_group": "P-3m1", "share_of_atoms": 0.333, "formation_energy_eV_per_atom": -0.83, "structure_is_from": "the Materials Project"}], "energy_above_that_mixture_meV_per_atom": 69}, "structure": {"cell": {"a": 7.238, "b": 7.385, "c": 9.723, "alpha": 101.13, "beta": 95.23, "gamma": 104.81}, "sites": [["Ti", "2i", 0.0003, 0.2514, 0.0021], ["V", "2i", 0.0026, 0.0719, 0.3459], ["V", "2i", 0.0052, 0.6045, 0.348], ["Te", "2i", 0.2361, 0.374, 0.2569], ["Te", "2i", 0.2455, 0.7088, 0.5888], ["Te", "2i", 0.2467, 0.0416, 0.9121], ["Te", "2i", 0.2473, 0.5378, 0.9112], ["Te", "2i", 0.2517, 0.8762, 0.2513], ["Te", "2i", 0.2605, 0.2106, 0.583]], "relaxed_in": "r²SCAN+rVV10", "before_relaxation": {"source": "a calculated one from the Alexandria database", "space_group": "C2/m", "cell": {"a": 14.81, "b": 3.665, "c": 11.178, "beta": 122.83}, "sites": [["Ti", "2a", 0, 0, 0], ["V", "4i", 0.3289, 0, 0.6552], ["Te", "4i", 0.0092, 0, 0.2532], ["Te", "4i", 0.3282, 0, 0.4155], ["Te", "4i", 0.3363, 0, 0.9104]]}}, "notes_on_the_results": {"notes": ["The crystal's relaxation began in space group C2/m with 9 atoms in the primitive cell, and didn't keep that symmetry.", "Through its 6 Te, Ti shares edges with 2 Ti and 4 V. Through its 6 Te, each V shares edges with 2 Ti and 4 V.", "The strongest bonds, judged by their lengths, form layers, and the shortest contact between those is Te–Te at 4.00 Å.", "Another structure of this formula, one from Alexandria in space group C2/m, lies 3 meV per atom above the crystal, which counts as a tie, and has nearly the same volume."]}, "run_times": {"relaxation_and_ground_state": ["The learned potential PET-OMat, first guess at the structure, which DFT may not use (9 atoms): 11 s on 4 vCPUs (AMD EPYC).", "r²SCAN+rVV10 single point (9 atoms, 40 k-points, spin-polarised): 18 s on 4 vCPUs (AMD EPYC).", "r²SCAN+rVV10 single point, 24 runs: from 6 s (9 atoms, 225 k-points, light settings) to 2.9 min (36 atoms, 72 k-points, spin-polarised, light settings) on 16 vCPUs (AMD EPYC), summing to 17 min.", "r²SCAN+rVV10 relaxation, 10 runs (spin-polarised): from 30 s (9 atoms, 160 k-points, 7 steps) to 6.8 min (36 atoms, 192 k-points, 5 steps) on 16 vCPUs (AMD EPYC), summing to 27 min.", "r²SCAN+rVV10 single point with band energies (18 atoms, 216 k-points, bands at 280 k-points, spin-polarised): 2.7 min on 16 vCPUs (AMD EPYC).", "r²SCAN+rVV10 single point with density of states (18 atoms, 48 k-points, 384-point k-mesh for the density of states, spin-polarised): 53 s on 16 vCPUs (AMD EPYC).", "r²SCAN+rVV10+SOC single point with density of states (18 atoms, 48 k-points, 384-point k-mesh for the density of states): 3.1 min on 16 vCPUs (AMD EPYC).", "Together these used 14 vCPU-hours."]}}